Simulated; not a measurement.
{"formula": "Nd2S3", "space_group": "Pnma", "property": "refractive index and optical absorption", "method": {"name": "r²SCAN by independent particles, moved to HSE06's gap, without excitons, local fields, phonons or spin–orbit coupling", "program": "our DFT code"}, "notes": ["The 4f electrons of Nd are held in the core, so every transition from or to them is missing, and the real crystal can absorb light below these onsets.", "The onsets share the error of HSE06's gap. In our tests on six semiconductors with 4f electrons in the core, HSE06's gap was narrower than the measured one, mostly an edge of absorption, by 0.35 eV on average and by up to 0.6.", "The remaining notes are on the crystal's structure and ground state.", "Nd is calculated as trivalent, with its 4f electrons held in the core, so their moment and levels are left out. Its PAW file is pslibrary's, regenerated with an added f projector that was set by agreement with VASP."], "caution": "Some of these results are doubtful; see the notes after them.", "structure": {"cell": {"a": 7.514, "b": 4.055, "c": 15.687}, "sites": [["Nd", "4c", 0.1444, 0.25, 0.2041], ["Nd", "4c", 0.2648, 0.25, 0.956], ["S", "4c", 0.0098, 0.25, 0.3911], ["S", "4c", 0.1466, 0.25, 0.7811], ["S", "4c", 0.374, 0.25, 0.5673]], "relaxed_in": "r²SCAN", "starting_structure": "a calculated one from the Materials Project"}, "values": {"refractive_index_at_long_wavelengths": 2.64, "electronic_permittivity": 6.97, "refractive_index_at_589_nm": 2.87, "refractive_index_at_589_nm_by_polarisation": {"along a": 2.85, "along b": 2.87, "along c": 2.89}, "birefringence_at_long_wavelengths": 0.036, "birefringence_at_589_nm": 0.047, "abbe_number": null, "onset_of_direct_absorption_at_1_per_μm_eV": 2.32, "onset_above_band_gap_eV": 0.79, "onset_of_direct_absorption_at_10_per_μm_eV": 2.97, "direct_absorption_at_589_nm_per_μm": 0.99, "efficiency_of_an_ideal_solar_cell_0.5_μm_thick_by_direct_absorption_percent": 13.1}, "measured": ["Measured on Nd2S3 (γ, Th3P4-defect structure, I-43d): electronic permittivity 7.", "Measured on Nd2S3 (γ, Th3P4-defect structure, I-43d): electronic permittivity 7.1."], "ground_state": {"method": "r²SCAN", "program": "our DFT code", "energy_above_hull_meV_per_atom": 0, "magnetic_order_without_4f_moments": "none"}, "notes_on_the_results": {"notes": ["Every transition is moved up by 0.44 eV, which makes the least direct gap 1.53 eV, as in HSE06. That is also its band gap.", "The transition across r²SCAN's least direct gap, at Γ, is forbidden or nearly so: its Kane energy 2|p|²/m is under 0.01 eV. The first transition at that point whose mean Kane energy is 1 eV or more lies 0.84 eV higher.", "Direct absorption that is under 1 per μm, but can still matter in a thick piece, begins at the least direct gap of 1.53 eV.", "Some polarisation reaches 1 per μm at 1.99 eV, and at 2.52 eV all of them do, a spread of 0.53 eV. By axis, it is first reached at 2.35 eV along a, 2.52 eV along b and 1.99 eV along c. In between, the strongest absorption falls back to 1.5 per μm, at 2.26 eV.", "Up to 9 eV, the mean ε₂, smoothed, has a peak of 11 at 5.9 eV.", "Light of 589 nm lies above the direct gap, so the index there is the real part of a complex one, which we haven't tested and which can change fast with the wavelength. The mean index rises by 0.2000 from 656 to 486 nm, for an Abbe number of 9.4, which doesn't count, since the crystal absorbs at or near those wavelengths.", "Sunlight (AM1.5G) offers 28.1 mA/cm² above the band gap of 1.53 eV, of which a film 500 nm thick on a mirror, with no reflection at its front, absorbs 11.8. With only the radiative loss of a perfect absorber with that gap, a film's efficiency would be 13.1%.", "The remaining notes are on the crystal's structure and ground state.", "Learned potentials relaxed some other structures of this formula and put them higher, and DFT didn't calculate them, so one may still be lower.", "At its size, the gap in r²SCAN is typically 20 to 40% too narrow, by our tests, and can be under half the real one."], "on_the_method": {"known_error": "We have no test with 4f electrons held in the core, and in our tests on 54 other crystals with direct gaps over 1.2 eV, it missed the refractive index measured below the gap by 3% on average."}}, "run_times": {"this_property": ["Our DFT code, HSE06 single point with band energies (20 atoms, 32 k-points, bands at 2 k-points): 1.9 min on 32 vCPUs (AMD EPYC).", "Our DFT code, r²SCAN single point with independent-particle optics, 2 runs (20 atoms, 36 k-points): 29 s (1 k-point for the optics, 70 empty bands) and 9.8 min (128 empty bands) on 4 vCPUs (AMD EPYC).", "Together these used 1.7 vCPU-hours."]}}